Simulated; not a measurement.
{"formula": "CsKMgBr4", "space_group": "P2_1/m", "property": "spin–orbit splittings at the band edges", "method": {"name": "r²SCAN with spin–orbit coupling", "program": "dft", "known_error": "In our tests on 11 semiconductors with no atom heavier than tellurium, r²SCAN's split-off energies were typically 5% under the measured ones (in Carrier and Wei, arXiv:cond-mat/0403409), while its gaps are usually too narrow, and its spin splittings have had only one test against measurement (Sakano et al., arXiv:1205.3005)."}, "notes": ["The bands, and so the gap, were made self-consistent with spin–orbit coupling, with no atom moved.", "The crystal has an inversion, which with time reversal keeps every level twofold, so no band's spins are split.", "The remaining notes are on the crystal's structure and ground state.", "The gap of a halide in r²SCAN+rVV10 is typically 25 to 35% too narrow, by our tests."], "values": {"r²SCAN_gap_without_the_coupling_eV": 4.92, "r²SCAN_gap_with_the_coupling_eV": 4.86, "valence_top_at": "Γ", "conduction_bottom_at": "Γ", "valence_spin_splitting_meV": 0, "valence_spin_splitting_coefficient_α_eV_Å": 0, "conduction_spin_splitting_meV": 0, "conduction_spin_splitting_coefficient_α_eV_Å": 0}, "structure": {"cell": {"a": 7.06, "b": 7.542, "c": 10.076, "beta": 110.79}, "sites": [["Cs", "2e", 0.2052, 0.25, 0.4199], ["K", "2e", 0.2983, 0.25, 0.9616], ["Mg", "2e", 0.7003, 0.25, 0.8], ["Br", "2e", 0.9091, 0.25, 0.6489], ["Br", "2e", 0.8968, 0.25, 0.058], ["Br", "4f", 0.5323, 0.4921, 0.2523]], "relaxed_in": "r²SCAN+rVV10", "starting_structure": "a calculated one from the Alexandria database"}, "ground_state": {"method": "r²SCAN+rVV10", "program": "dft", "energy_above_hull_meV_per_atom": 45, "magnetic_order": "none"}, "notes_on_the_results": {"notes": ["Without the coupling, neither edge is a threefold level that lies clear of the other bands, so no split-off energy is given."]}, "run_times": {"this_property": ["r²SCAN single point, 2 runs (14 atoms): 6 s (24 k-points) and 34 s (72 k-points) on 4 vCPUs.", "r²SCAN single point with band energies (14 atoms, 24 k-points, bands at 55 k-points): 8 s on 16 vCPUs (Intel Xeon).", "r²SCAN single point with band energies (14 atoms, 24 k-points, bands at 5 k-points): 16 s on 4 vCPUs (Intel Xeon).", "r²SCAN+SOC single point with band energies (14 atoms, 24 k-points, with a search for the band edges over many further k-points): 18 s on 16 vCPUs (Intel Xeon).", "Together these used 11 vCPU-minutes."]}}